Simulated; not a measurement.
{"material": "amorphous SiO₂/largely crystalline HfO₂ with an oxide layer of 75% Be and 25% In", "family": "dipole layers between amorphous silica and largely crystalline hafnia", "design": {"dopant": "In", "codopant": "Be", "share": 75}, "added_cations_1e14_per_cm2": {"Be": 5.44, "In": 1.81}, "method": "Learned potentials made this structure. NEP89 quenched the two films, and PET-MAD relaxed them, and then, with every mass set to 25 u, melted the middle of the stack at 5000 K, held it at 3200 K for 4.5 ps, cooled it to 1400 K in 9 ps and then to 100 K, and relaxed it. r²SCAN at 500 eV (PAW, Γ point, dipole correction) then relaxed it for up to 12 steps, towards 0.12 eV/Å. Atoms tagged 0 stayed where the potentials put them, and those tagged 2 moved as one body. The undoped stacks' and crystalline oxides' values were calculated beforehand in the DFT code, with the same PAW files. A threshold shift is the vacuum step of a blank, which is the same stack with a layer of HfO₂, less this stack's.", "check_against_measurements": "This method missed its check: for six elements, differences between mean shifts were 0.32 V off, where 0.25 was allowed and predicting no change gives 0.44. That supports a large change's direction, and not its size. The other quantities are unchecked. No measured shift was compared for Be. No measured shift was compared for In.", "limits": "There is no silicon channel, gate metal or fixed charge, and the layer was put at the interface by hand. The potentials have no explicit long-range electrostatics. PET-MAD's energies favour large dipoles more than r²SCAN's do, so it probably exaggerates differences between layers. The slab's free faces can set its gap. The melt's height is fixed by an assumed volume for each oxide, which the added thickness mostly repeats.", "note": "This is one small glass. Its step scatters from glass to glass by 0.6 to 1.2 V, depending on the layer, so only the mean of many is a prediction. A state's shares are as the DFT code divides it among the atoms, and another division would give other shares.", "zero_of_the_shifts": "The blank only adds HfO₂ to HfO₂, which should shift nothing, yet its vacuum step lies 0.26 ± 0.05 V from that of the stack with no layer, for an unknown cause. So the zero of these shifts is unsure by about that much, and those from the blank were mostly more negative than the measured ones.", "threshold_shift_of_all_cells_V": {"mean": 0.143, "standard_error": 0.076, "cells": 128, "mean_from_the_stack_with_no_layer": 0.407}, "r2SCAN": {"vacuum_step_hafnia_less_silica_eV": -0.768, "slab_gap_eV": 4.535, "highest_filled_state_shares": {"Si": 0.0, "O": 0.94, "Hf": 0.05, "Be": 0.0, "In": 0.0}, "lowest_empty_state_shares": {"Si": 0.0, "O": 0.4, "Hf": 0.57, "Be": 0.0, "In": 0.02}, "threshold_shift_V": -0.48, "largest_force_left_eV_per_angstrom": 0.102, "dopants": {"Be": {"effective_coordination_number": 3.0, "oxygen_bond_angstrom": 1.573, "share_of_its_oxygens_on_Si": 0.4, "share_of_its_oxygens_on_Hf": 0.73}, "In": {"effective_coordination_number": 4.85, "oxygen_bond_angstrom": 2.08, "share_of_its_oxygens_on_Si": 0.2, "share_of_its_oxygens_on_Hf": 0.9}}, "Si_O_Si_bridges": 40, "oxygens_on_one_Si": 16, "O_O_bonds": 0}, "structure_from_the_learned_potentials": {"cell_angstrom": [10.5, 10.5, 28.0], "elements": "Si O O O O O O Si O Si O O Si O Si Si O O O O O O O Si O Si Si Si O Si O O Si O Si O O O Si Si O O O O O O Si Si O O O O O O Si Si O O O O O Si Si O O O O Si O Si O Si Hf O O Hf O O Hf Hf Hf O O Hf O O Hf O O O O O O Hf Hf O O Hf O O O O O O O O Hf O O Hf O O Hf Hf O O Hf O O O O O O Hf O Hf O O O Hf O O O Hf Hf Hf Hf O O O O O Hf Hf O O Be O Be In Be O O O Be O In Be O O Be", "tags": "11101010101011101001100101010110001111101001011000011100110100110100000121111222111222112121221211121112111222122122121122212111121221212121222211111111111111111", "positions_angstrom": [[3.782, 3.481, 13.712], [0.542, 0.342, 13.643], [1.748, 8.278, 13.492], [4.388, 4.452, 6.236], [9.93, 7.713, 12.196], [7.135, 4.186, 6.169], [9.237, 2.153, 10.435], [8.097, 5.47, 6.544], [2.551, 0.674, 15.313], [2.338, 1.19, 5.98], [6.599, 1.645, 9.893], [5.652, 2.505, 7.613], [5.115, 6.978, 9.642], [6.574, 6.45, 10.171], [7.708, 2.464, 10.786], [0.326, 8.301, 8.605], [6.628, 7.519, 14.686], [5.387, 7.601, 8.213], [7.51, 8.94, 7.147], [5.017, 0.238, 11.465], [1.873, 6.782, 11.458], [2.685, 3.723, 7.948], [7.8, 0.941, 7.737], [0.139, 2.902, 10.786], [9.202, 10.196, 5.591], [3.706, 1.248, 11.366], [0.176, 9.542, 5.923], [0.883, 7.182, 12.715], [9.549, 5.746, 5.843], [1.05, 0.381, 12.117], [9.586, 8.29, 9.642], [5.148, 8.707, 5.951], [6.307, 1.23, 8.385], [0.181, 9.492, 7.537], [9.417, 8.893, 11.173], [5.147, 8.811, 13.044], [7.895, 9.78, 14.258], [3.669, 6.179, 9.563], [7.294, 5.178, 9.324], [5.132, 10.328, 6.208], [1.807, 8.348, 9.372], [1.743, 5.409, 6.008], [5.978, 4.854, 8.45], [0.692, 5.882, 13.675], [0.517, 6.892, 7.815], [3.324, 1.79, 9.863], [2.725, 7.348, 10.245], [0.481, 6.482, 6.241], [0.49, 7.967, 5.455], [2.345, 2.781, 5.522], [3.814, 0.568, 5.662], [4.229, 8.151, 10.627], [0.112, 10.009, 11.175], [0.06, 4.283, 11.558], [2.765, 4.144, 6.378], [6.256, 7.944, 6.883], [7.549, 4.062, 10.45], [2.65, 0.036, 11.842], [8.501, 5.274, 8.119], [1.026, 1.94, 11.761], [6.557, 0.323, 5.545], [7.849, 10.387, 6.476], [5.062, 8.206, 14.558], [7.986, 9.524, 11.537], [1.267, 0.123, 5.35], [0.904, 2.813, 9.375], [5.297, 0.058, 7.833], [2.272, 2.344, 8.693], [1.971, 1.234, 7.564], [5.749, 4.013, 7.059], [7.004, 6.656, 6.264], [7.83, 8.536, 15.238], [9.995, 2.126, 22.214], [7.277, 0.347, 18.963], [9.368, 1.836, 18.249], [6.176, 5.292, 15.088], [9.595, 9.014, 18.127], [3.597, 3.874, 22.641], [2.154, 7.373, 21.119], [4.745, 5.623, 22.207], [6.013, 2.001, 18.504], [7.374, 9.129, 16.748], [9.161, 7.712, 15.576], [9.993, 5.625, 22.223], [5.995, 5.624, 20.622], [6.037, 0.372, 22.588], [0.588, 1.828, 15.127], [1.734, 4.057, 18.924], [8.845, 7.376, 22.65], [4.736, 9.44, 15.5], [8.848, 0.382, 22.649], [4.913, 0.05, 17.873], [8.846, 3.874, 22.644], [4.743, 9.12, 22.213], [1.022, 9.14, 18.47], [0.744, 9.118, 20.638], [5.9, 1.2, 14.414], [3.178, 3.895, 17.063], [7.418, 1.927, 12.273], [0.788, 3.876, 22.587], [7.317, 5.963, 16.814], [5.235, 4.581, 16.589], [6.793, 3.846, 18.926], [3.272, 9.122, 20.825], [8.988, 1.774, 15.383], [1.93, 8.5, 16.748], [3.213, 7.005, 17.148], [8.524, 2.126, 20.825], [0.788, 0.375, 22.587], [7.41, 7.375, 21.116], [10.231, 3.436, 14.123], [3.596, 7.373, 22.64], [9.995, 9.124, 22.225], [5.951, 5.632, 18.35], [8.523, 9.127, 20.838], [3.269, 5.623, 20.824], [6.758, 0.134, 12.809], [0.751, 2.124, 20.632], [5.003, 7.579, 17.875], [1.425, 2.847, 16.614], [0.743, 5.628, 20.636], [3.275, 2.122, 20.831], [6.037, 3.88, 22.588], [8.703, 0.538, 17.068], [3.597, 0.371, 22.644], [6.121, 9.143, 18.436], [3.899, 2.841, 15.225], [4.198, 2.336, 17.768], [1.826, 0.379, 18.966], [7.411, 0.376, 21.121], [7.326, 7.311, 18.995], [8.522, 5.626, 20.835], [6.036, 7.37, 22.584], [8.867, 7.145, 17.542], [7.408, 3.876, 21.116], [4.432, 0.884, 15.939], [4.743, 2.123, 22.22], [2.257, 4.065, 13.72], [5.997, 2.13, 20.637], [3.852, 5.401, 18.294], [0.787, 7.375, 22.597], [5.998, 9.119, 20.631], [2.159, 3.873, 21.115], [2.16, 0.372, 21.117], [6.807, 1.682, 16.699], [4.283, 6.931, 15.155], [8.83, 3.159, 14.656], [4.946, 4.599, 13.645], [0.439, 4.372, 13.052], [1.381, 9.453, 15.056], [0.784, 5.376, 19.049], [2.08, 7.435, 18.971], [0.145, 0.174, 16.398], [7.384, 3.681, 14.795], [6.878, 2.181, 15.201], [10.263, 5.992, 18.117], [0.817, 2.178, 18.508], [1.834, 5.288, 14.6], [3.875, 2.424, 12.452], [2.308, 5.507, 16.052], [4.445, 9.278, 11.761]]}, "structure_after_r2SCAN": {"cell_angstrom": [10.5, 10.5, 28.0], "elements": "Si O O O O O O Si O Si O O Si O Si Si O O O O O O O Si O Si Si Si O Si O O Si O Si O O O Si Si O O O O O O Si Si O O O O O O Si Si O O O O O Si Si O O O O Si O Si O Si Hf O O Hf O O Hf Hf Hf O O Hf O O Hf O O O O O O Hf Hf O O Hf O O O O O O O O Hf O O Hf O O Hf Hf O O Hf O O O O O O Hf O Hf O O O Hf O O O Hf Hf Hf Hf O O O O O Hf Hf O O Be O Be In Be O O O Be O In Be O O Be", "tags": "11101010101011101001100101010110001111101001011000011100110100110100000121111222111222112121221211121112111222122122121122212111121221212121222211111111111111111", "positions_angstrom": [[3.764, 3.428, 13.619], [0.502, 0.227, 13.555], [1.757, 8.204, 13.384], [4.388, 4.452, 6.236], [9.908, 7.679, 12.143], [7.135, 4.186, 6.169], [9.222, 2.113, 10.383], [8.097, 5.47, 6.544], [2.526, 0.556, 15.21], [2.338, 1.19, 5.98], [6.586, 1.635, 9.893], [5.652, 2.505, 7.613], [5.102, 6.938, 9.622], [6.562, 6.428, 10.174], [7.708, 2.438, 10.778], [0.326, 8.301, 8.605], [6.607, 7.423, 14.597], [5.387, 7.601, 8.213], [7.51, 8.94, 7.147], [5.005, 0.175, 11.398], [1.818, 6.678, 11.374], [2.685, 3.723, 7.948], [7.8, 0.941, 7.737], [0.118, 2.857, 10.758], [9.202, 10.196, 5.591], [3.698, 1.184, 11.306], [0.176, 9.542, 5.923], [0.854, 7.112, 12.644], [9.549, 5.746, 5.843], [1.033, 0.316, 12.043], [9.559, 8.243, 9.599], [5.148, 8.707, 5.951], [6.307, 1.23, 8.385], [0.181, 9.492, 7.537], [9.395, 8.856, 11.119], [5.147, 8.763, 12.987], [7.874, 9.693, 14.188], [3.658, 6.141, 9.507], [7.298, 5.166, 9.329], [5.132, 10.328, 6.208], [1.807, 8.339, 9.364], [1.743, 5.409, 6.008], [5.978, 4.854, 8.45], [0.651, 5.834, 13.624], [0.517, 6.892, 7.815], [3.332, 1.763, 9.819], [2.703, 7.29, 10.207], [0.481, 6.482, 6.241], [0.49, 7.967, 5.455], [2.345, 2.781, 5.522], [3.814, 0.568, 5.662], [4.201, 8.087, 10.614], [0.097, 9.966, 11.076], [0.016, 4.232, 11.531], [2.765, 4.144, 6.378], [6.256, 7.944, 6.883], [7.548, 4.038, 10.442], [2.631, -0.016, 11.764], [8.501, 5.274, 8.119], [0.999, 1.884, 11.724], [6.557, 0.323, 5.545], [7.849, 10.387, 6.476], [5.042, 8.118, 14.487], [7.967, 9.491, 11.466], [1.267, 0.123, 5.35], [0.9, 2.807, 9.359], [5.297, 0.058, 7.833], [2.272, 2.344, 8.693], [1.971, 1.234, 7.564], [5.749, 4.013, 7.059], [7.004, 6.656, 6.264], [7.813, 8.433, 15.148], [9.96, 1.985, 22.12], [7.257, 0.21, 18.869], [9.344, 1.713, 18.151], [6.183, 5.196, 14.99], [9.566, 8.876, 18.039], [3.562, 3.734, 22.547], [2.12, 7.232, 21.025], [4.711, 5.482, 22.113], [5.986, 1.863, 18.418], [7.351, 9.001, 16.658], [9.148, 7.608, 15.477], [9.959, 5.484, 22.129], [5.96, 5.483, 20.528], [6.002, 0.232, 22.494], [0.566, 1.711, 15.045], [1.707, 3.931, 18.828], [8.811, 7.235, 22.556], [4.721, 9.346, 15.437], [8.814, 0.241, 22.555], [4.904, -0.062, 17.786], [8.812, 3.733, 22.55], [4.709, 8.979, 22.119], [0.987, 9.0, 18.384], [0.71, 8.977, 20.544], [5.891, 1.121, 14.345], [3.157, 3.783, 16.964], [7.439, 1.882, 12.26], [0.754, 3.736, 22.493], [7.3, 5.842, 16.714], [5.208, 4.49, 16.464], [6.757, 3.714, 18.831], [3.238, 8.981, 20.731], [8.968, 1.663, 15.29], [1.905, 8.382, 16.661], [3.187, 6.891, 17.074], [8.49, 1.985, 20.731], [0.754, 0.234, 22.493], [7.376, 7.234, 21.022], [10.242, 3.357, 14.079], [3.562, 7.232, 22.546], [9.961, 8.983, 22.13], [5.927, 5.498, 18.247], [8.489, 8.986, 20.744], [3.234, 5.482, 20.73], [6.744, 0.078, 12.754], [0.717, 1.983, 20.538], [4.985, 7.455, 17.774], [1.409, 2.714, 16.528], [0.708, 5.487, 20.542], [3.241, 1.981, 20.737], [6.003, 3.739, 22.494], [8.672, 0.418, 16.98], [3.563, 0.23, 22.55], [6.093, 9.011, 18.345], [3.845, 2.755, 15.114], [4.188, 2.217, 17.635], [1.795, 0.236, 18.868], [7.377, 0.235, 21.027], [7.306, 7.178, 18.896], [8.488, 5.485, 20.74], [6.002, 7.229, 22.489], [8.842, 7.016, 17.44], [7.374, 3.735, 21.022], [4.402, 0.791, 15.85], [4.709, 1.982, 22.126], [2.259, 4.06, 13.591], [5.963, 1.989, 20.543], [3.84, 5.27, 18.203], [0.753, 7.234, 22.503], [5.963, 8.978, 20.536], [2.124, 3.732, 21.021], [2.126, 0.231, 21.023], [6.803, 1.585, 16.622], [4.254, 6.837, 15.05], [8.831, 3.062, 14.594], [4.952, 4.513, 13.538], [0.425, 4.31, 13.012], [1.344, 9.337, 14.976], [0.746, 5.225, 18.964], [2.07, 7.307, 18.878], [0.109, 0.05, 16.301], [7.384, 3.582, 14.727], [6.89, 2.093, 15.135], [10.241, 5.88, 18.039], [0.796, 2.043, 18.418], [1.822, 5.238, 14.516], [3.865, 2.353, 12.384], [2.285, 5.399, 15.971], [4.442, 9.222, 11.716]]}, "run_times": ["melt and quench of 2 cells with the learned potential PET-MAD, 64 runs (161 atoms): 4,097 to 6,039 s each on 4 vCPUs (AMD EPYC).", "r²SCAN relaxation, 128 runs (161 atoms): 120 to 942 s each on 16 vCPUs (AMD EPYC, Intel Xeon).", "HSE06 single point, 4 runs (161 atoms): 430 to 622 s each on 16 vCPUs (AMD EPYC)."]}